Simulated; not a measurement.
{"formula": "TiNi2P2", "space_group": "P-3m1", "property": "orbital make-up of the electronic states", "method": {"name": "r²SCAN, with Löwdin's projections of the states", "program": "our DFT code", "known_error": "In our tests on 61 crystals, our DFT code and VASP agreed within 0.05 eV on a centre and 1 point on a share nine times in ten, but another choice of orbitals often changes a share by 10 to 60% of itself, and typically moves a centre by 0.1 eV, or by 0.3 for an early metal's d and 0.7 for a metal's p."}, "notes": ["Our DFT code projects the states on free atoms' orbitals, made orthogonal by Löwdin's method, and our own script averages over energy, so counts and shares are approximate.", "A shell's centre is the mean energy of the middle 80% of its filled states, over all its element's atoms, and its marks are the means around their 10% and 90% points. Its count includes its share of the bonds, so a formally empty shell has one too.", "Energies are from the Fermi level, and states are counted down to −12 eV, or −17 for Ti 3d and P 3p. A shell may have gaps between its marks, so its centre is a mean and needn't be a level. Weight in a distant band can pull a mark far out, and the centre too.", "Densities of states are of both spins, and are converged to about 5%, except beside narrow peaks and in dips. Those at the Fermi level are averaged over about 0.1 eV, so beside a steep edge they take in its tail.", "The rest of the states lies in shells that aren't named, such as most elements' outer s, or in no orbital, as between the atoms. Most metals' empty p shells aren't projected on, so their neighbours' counts and shares take in part of that weight."], "caution": "The crystal's structure or ground state is in some doubt; see the notes after the results.", "values": {"filled_shells": {"Ti 3d": {"electrons_per_atom": 3.0, "centre_eV": -2.47, "lower_mark_eV": -6.8, "upper_mark_eV": -0.4}, "Ni 3d": {"electrons_per_atom": 8.8, "centre_eV": -2.69, "lower_mark_eV": -4.9, "upper_mark_eV": -1.0}, "P 3p": {"electrons_per_atom": 3.9, "centre_eV": -4.79, "lower_mark_eV": -6.6, "upper_mark_eV": -1.5}}, "states_at_the_fermi_level_per_eV_per_atom": 0.55, "mean_states_per_eV_per_atom_in_ranges_from_the_fermi_level": {"−1.5 to 0 eV": 0.7, "−0.3 to 0 eV": 0.66, "0 to 0.3 eV": 0.64, "0 to 1.5 eV": 0.47}, "shares_at_the_fermi_level_percent": {"Ni 3d": 42, "Ti 3d": 30, "P 3p": 21, "the rest": 7}, "states_at_the_fermi_level_per_eV_per_atom_of_its_element": {"Ti 3d": 0.82, "Ni 3d": 0.58, "P 3p": 0.29}}, "structure": {"cell": {"a": 3.631, "c": 5.796}, "sites": [["Ti", "1a", 0, 0, 0], ["Ni", "2d", "1/3", "2/3", 0.3596], ["P", "2d", "1/3", "2/3", 0.747]], "relaxed_in": "r²SCAN", "starting_structure": "a calculated one from the Alexandria database"}, "ground_state": {"method": "r²SCAN", "program": "our DFT code", "energy_above_hull_meV_per_atom": 15, "magnetic_order": "antiferromagnetic"}, "notes_on_the_results": {"notes": ["Within 1.5 eV of the Fermi level the density of states, per eV and atom and averaged over about 0.1 eV, is highest (0.93) at −0.80 eV. Within 1.5 eV of the Fermi level it is lowest (0.093) at +0.90 eV.", "The remaining notes are on the crystal's structure and ground state.", "DFT often gives a metal weak moments that the real one lacks, so this one's may not be real."]}, "run_times": {"this_property": ["Our DFT code, r²SCAN single point with density of states (10 atoms, 363 k-points, 2,646-point k-mesh for the density of states, spin-polarised): 22 s on 16 vCPUs (AMD EPYC)."]}}